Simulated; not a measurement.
{"property": "how strain changes a hop's barrier", "host": "zinc-blende ZnS", "formula": "ZnS", "defect": "an interstitial Hf", "symbol": "Hf_i", "method": "Plane-wave PAW DFT in our DFT code, in a supercell of 256 sites with one k-point away from Γ, Gaussian smearing of 0.01 eV and no symmetry, at 0 K and without vibrations, dispersion or spin–orbit coupling. The starts are the lowest form and the highest saddle of the lowest path for long-range travel that a search with elastic bands had found in r²SCAN, without strain and with an older build. r²SCAN relaxed the atoms to 0.005 eV/Å without strain, and to 0.01 at each strain of the series. The saddle, to twice those forces, came from a minimum-mode search that tested its curvature and order once but not its ends, and was mostly followed by relaxations across that mode and our own Newton steps along it. HSE06 and PBEsol each moved the atoms again, without strain. Each method has its own lattice and elastic constants, and its cutoff's middle is 450 eV in r²SCAN, 390 eV in HSE06 and 390 eV in PBEsol. Each relaxed cell was searched for lower electronic states. A strained one starts from the unstrained structure and magnetic order, so another form may come lower under strain. Dipoles come from the stress less the perfect supercell's, averaged over the defect's own symmetry. Charged formation energies have Kumagai and Oba's correction, with r²SCAN's static permittivity and its slope in the strain. Their dipoles take the band edge's own slope, in place of the program's estimated offset. A barrier is a plain difference of energies.", "known_error": "This kind missed its check against measurements. The main methods missed five measured migration volumes, all small, by 93% of their mean size on average. Only one was in a host with a gap, germanium, where r²SCAN has the right sign but over twice the size. No saddle's anisotropy was checked. A migration volume can depend on the supercell's size, mostly in oxides and Ge. In r²SCAN a larger supercell changed 13 of 77 migration volumes by over 10% and 0.5 Å³, with a median of 19% among those. Ten of them were among the 32 in oxides, and two among the five in Ge.", "definitions": "Strain and stress are positive in tension. The conventional cell's a lies along x and its b in the plane of x and y, and tensors are listed as xx, yy, zz, yz, xz and xy. The elastic dipole is minus the formation energy's slope in the strain, with the atoms' chemical potentials fixed. The relaxation volume is that energy's slope in the pressure, where 1 Å³ is 6.24 meV/GPa. It's the crystal's change of volume at a fixed number of sites. An atom's listed neighbours are only its nearest, and may leave out bonds that are over about a tenth longer. A charged defect's values depend on where its electrons go, and have the Fermi level tied to the valence band's top unless they name the conduction band. Where a strain splits either edge, dipoles and slopes take its mean. The barrier is the saddle's energy over the lowest form's, which needn't lie beside it, and leaves out the defect's formation. The migration dipole is the saddle's less the mean over the lowest form's orientations, and a positive migration volume means that pressure raises the barrier. Under biaxial strain the crystal is a film on the named plane with a free face, and under uniaxial stress a bar along the named direction with free sides, both by linear elasticity. Slopes are for the printed orientation under each equivalent plane or direction. The series takes at each sign the one that lowers the energy most, as if the defect could turn, and does so for the form and the saddle separately, so it gives the easiest copy of this hop, which needn't be enough for long-range travel. The barrier's slopes hold only while a strain splits the lowest form's orientations by less than kT.", "notes": ["Another saddle on the path lay within 0.15 eV of this one, and could become the highest under strain.", "Another form lay within 0.15 eV of the lowest, and could fall below it under strain.", "This charge needn't be the stable one at a given Fermi level.", "In r²SCAN the program doubted the state or energy of the saddle (changed_orbitals).", "At some strains the program doubted the state or energy of the saddle (lower_energy_magnetic_state)."], "host_crystal": {"space_group": "F-43m", "a_b_c_Å": {"r²SCAN": [5.39, 5.39, 5.39], "HSE06": [5.425, 5.425, 5.425], "PBEsol": [5.357, 5.357, 5.357]}, "volume_per_atom_Å3": {"r²SCAN": 19.58, "HSE06": 19.96, "PBEsol": 19.21}, "bulk_modulus_GPa": {"r²SCAN": 79, "HSE06": 75, "PBEsol": 79}, "elastic_constants_in_r²SCAN_GPa": {"C11": 107, "C12": 64, "C44": 50}, "band_gap_eV": {"r²SCAN": 2.71, "HSE06": 3.28, "PBEsol": 2.09}, "gap_under_pressure_meV_per_GPa": {"r²SCAN": 58.5, "HSE06": 63.2, "PBEsol": 54.6}}, "lowest_form": {"charge": 2, "net_spin_μB": 0, "structure_in_r²SCAN": {"point_group_within_0.04_Å": "3m", "in_words": "One Hf lies between the sites, with 3 S at 2.47 Å, 1 Zn at 2.52 Å, 3 Zn at 3.00 Å and 3 S at 3.06 Å. One Zn has 1 S at 2.15 Å and 1 Hf at 2.52 Å, and lies 0.86 Å from a site of Zn, which in the perfect crystal has 4 neighbours at a mean 2.33 Å. The host's other largest moves are S by 0.68 Å, Zn by 0.36 Å, Zn by 0.36 Å and Zn by 0.36 Å.", "nearest_atoms_Å": ["Zn 0.73 0.73 0.73", "Hf -0.73 -0.73 -0.73", "S 1.97 1.97 1.97", "S -1.31 -1.31 1.60", "S 1.60 -1.31 -1.32", "S -1.31 1.60 -1.31", "Zn 0.32 -2.71 -2.71", "Zn -2.71 0.32 -2.71", "Zn -2.71 -2.71 0.32", "S -1.10 -1.10 -3.74", "S -1.10 -3.74 -1.10", "S -3.74 -1.10 -1.10"]}, "Bader_charges_and_volumes_in_r²SCAN": "Hf +1.90 e and 13.9 Å³; Zn +0.34 e and 19.9 Å³; the perfect host's S -0.97 e and 26.1 Å³; the perfect host's Zn +0.97 e and 13.1 Å³", "elastic_dipole_eV": {"r²SCAN": [15.8, 15.8, 15.8, 1.3, 1.3, 1.3], "HSE06": [14.9, 14.9, 14.9, 1.2, 1.2, 1.2], "PBEsol": [14.8, 14.8, 14.8, 1.0, 1.0, 1.0]}, "relaxation_volume_Å3": {"r²SCAN": 32.2, "HSE06": 31.8, "PBEsol": 30.0}, "relaxation_volume_with_the_Fermi_level_at_the_conduction_band_Å3": {"r²SCAN": 50.9, "HSE06": 52.1, "PBEsol": 47.5}}, "saddle": {"charge": 2, "net_spin_μB": 0, "structure_in_r²SCAN": {"point_group_within_0.04_Å": "m", "in_words": "One Hf lies between the sites, with 4 Zn at 2.62 to 2.81 Å and 6 S at 2.64 to 2.72 Å. The host's other largest moves are Zn by 0.43 Å, Zn by 0.43 Å, Zn by 0.40 Å and Zn by 0.33 Å. The largest moments, in μB, are -0.12 on Zn.", "nearest_atoms_Å": ["Hf 0.00 0.00 0.00", "Zn 1.48 1.48 1.57", "S 2.63 -0.14 -0.16", "S -0.14 2.63 -0.16", "S -0.04 -0.04 -2.66", "Zn -1.55 -1.55 1.50", "S 0.02 -2.70 -0.13", "S -2.70 0.02 -0.13", "S -0.06 -0.06 2.72", "Zn 1.55 -1.66 -1.65", "Zn -1.66 1.55 -1.65"]}, "Bader_charges_and_volumes_in_r²SCAN": "Hf +1.72 e and 13.9 Å³", "elastic_dipole_eV": {"r²SCAN": [13.1, 13.1, 13.7, 0.1, 0.1, -2.2], "HSE06": [12.1, 12.1, 12.3, 0.0, 0.0, -2.1], "PBEsol": [12.0, 12.0, 13.7, 0.0, 0.0, -1.7]}, "relaxation_volume_Å3": {"r²SCAN": 27.0, "HSE06": 26.0, "PBEsol": 25.5}, "relaxation_volume_with_the_Fermi_level_at_the_conduction_band_Å3": {"r²SCAN": 45.8, "HSE06": 46.2, "PBEsol": 43.0}}, "hop": {"largest_moves_between_its_ends": "Hf by (0.8, 0.8, 0.0) Å", "barrier_eV": {"r²SCAN": 0.63, "HSE06": 0.65, "PBEsol": 0.63}, "migration_dipole_eV": {"r²SCAN": [-2.7, -2.7, -2.1, 0.1, 0.1, -2.2], "HSE06": [-2.8, -2.8, -2.7, 0.0, 0.0, -2.1], "PBEsol": [-2.8, -2.8, -1.1, 0.0, 0.0, -1.7]}, "migration_volume_Å3": {"r²SCAN": -5.2, "HSE06": -5.9, "PBEsol": -4.6}, "slopes_of_the_barrier": {"meV_per_%_of_biaxial_strain": {"(0 0 1)": {"r²SCAN": 29, "HSE06": 24, "PBEsol": 42}, "(0 1 0), (1 0 0)": {"r²SCAN": 16, "HSE06": 22, "PBEsol": 5}}, "meV_per_%_of_strain_under_uniaxial_stress": {"[1 1 0]": {"r²SCAN": 37, "HSE06": 33, "PBEsol": 38}, "[1 -1 0]": {"r²SCAN": -7, "HSE06": -9, "PBEsol": 5}, "[1 0 -1], [0 1 -1]": {"r²SCAN": 9, "HSE06": 11, "PBEsol": 3}, "[0 1 1], [1 0 1]": {"r²SCAN": 8, "HSE06": 11, "PBEsol": 3}}}, "classical_rates_with_an_assumed_prefactor_of_1e13_per_s": {"at_400_°C": {"log10_of_hops_per_s": {"r²SCAN": 8.2, "HSE06": 8.1, "PBEsol": 8.3}, "factor_at_1_GPa_of_pressure": {"r²SCAN": 1.7, "HSE06": 1.9, "PBEsol": 1.6}, "range_of_the_methods_in_decades": 0.2}}}, "agreement_of_the_methods": "Each of the defect's volumes and slopes has 3 methods. Of the 11 that aren't close to zero, they differ on the sign of 1 (the uniaxial slope for the barrier on [1 -1 0]), and their range is a median 22% of the largest size. With r²SCAN in VASP at 600 eV, on the same lattice, elastic constants and k-points, the migration volume is -5.7 Å³ against -5.2, which differs by 3% of the host's volume per atom. Its dipole's components change by up to 0.3 eV and its principal values by 0.3, of at most 5.0.", "series_in_r²SCAN": {"hydrostatic_pressure": {"volume_change_%": [-1.5, 0.0, 1.5], "pressure_GPa": [1.22, 0.0, -1.14], "lowest_form": {"mean_distance_from_Hf_to_its_3_nearest_S_Å": [2.472, 2.473, 2.473]}, "saddle": {"mean_distance_from_Hf_to_its_4_nearest_Zn_Å": [2.713, 2.725, 2.736]}, "barrier_eV": [0.598, 0.635, 0.674]}, "biaxial_strain_on_(0 0 1)_unless_another_is_named": {"strain_%": [-2.0, -1.0, 0.0, 1.0, 2.0], "stress_GPa": [-2.03, -0.98, 0.0, 0.92, 1.78], "volume_change_per_unit_strain": 0.8, "lowest_form": {"mean_distance_from_Hf_to_its_3_nearest_S_Å": [2.471, 2.472, 2.473, 2.473, 2.473]}, "saddle": {"plane": ["(0 0 1)", "(0 0 1)", null, "(0 1 0)", "(0 1 0)"], "mean_distance_from_Hf_to_its_4_nearest_Zn_Å": [2.717, 2.72, 2.725, 2.729, 2.737]}, "barrier_eV": [0.586, 0.609, 0.635, 0.651, 0.664]}, "uniaxial_stress_along_[1 1 0]_unless_another_is_named": {"strain_%": [-1.0, 0.0, 1.0], "stress_GPa": [-0.99, 0.0, 0.96], "volume_change_per_unit_strain": 0.41, "lowest_form": {"direction": ["[1 -1 0]", null, "[1 1 0]"], "mean_distance_from_Hf_to_its_3_nearest_S_Å": [2.468, 2.473, 2.469]}, "saddle": {"direction": ["[1 1 0]", null, "[1 -1 0]"], "mean_distance_from_Hf_to_its_4_nearest_Zn_Å": [2.725, 2.725, 2.732]}, "barrier_eV": [0.614, 0.635, 0.643]}}, "run_times": ["r²SCAN relaxation and search for lower states of the perfect supercell, in our DFT code (256 atoms): 191 s on 32 vCPUs (AMD EPYC).", "r²SCAN relaxation and search for lower states, in our DFT code (257 atoms): 560 s on 32 vCPUs (AMD EPYC 9755).", "r²SCAN relaxations and searches for lower states under strain of the perfect supercell, in our DFT code, 5 runs (256 atoms): 303 to 923 s each on 32 vCPUs (AMD EPYC, Intel Xeon).", "r²SCAN relaxations and searches for lower states under strain, in our DFT code (257 atoms): 4,033 s on 32 vCPUs (AMD EPYC 9755).", "r²SCAN saddle search and search for lower states, in our DFT code (257 atoms): 6,515 s on 32 vCPUs (Intel Xeon 6975P-C).", "r²SCAN saddle searches and searches for lower states under strain, in our DFT code (257 atoms): 29,611 s on 32 vCPUs (AMD EPYC 9755).", "HSE06 relaxation and search for lower states of the perfect supercell, in our DFT code (256 atoms): 50 s on one H200.", "HSE06 relaxation and search for lower states, in our DFT code (257 atoms): 65 s on one H100.", "HSE06 saddle search and search for lower states, in our DFT code (257 atoms): 173 s on one H100.", "PBEsol relaxation and search for lower states of the perfect supercell, in our DFT code (256 atoms): 278 s on 16 vCPUs (Intel Xeon).", "PBEsol relaxation and search for lower states, in our DFT code (257 atoms): 492 s on 16 vCPUs (Intel Xeon Platinum 8488C).", "PBEsol saddle search and search for lower states, in our DFT code (257 atoms): 6,414 s on 16 vCPUs (AMD EPYC 9755)."]}